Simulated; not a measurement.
{"formula": "CuAlIBr3", "space_group": "P1", "property": "spin–orbit splittings at the band edges", "method": {"name": "r²SCAN with spin–orbit coupling", "program": "dft", "known_error": "In our tests on 11 semiconductors with no atom heavier than tellurium, r²SCAN's split-off energies were typically 5% under the measured ones (in Carrier and Wei, arXiv:cond-mat/0403409), while its gaps are usually too narrow, and its spin splittings have had only one test against measurement (Sakano et al., arXiv:1205.3005)."}, "notes": ["The bands, and so the gap, were made self-consistent with spin–orbit coupling, with no atom moved.", "The remaining notes are on the crystal's structure and ground state.", "r²SCAN binds monovalent Cu in halides too weakly against divalent Cu and the metal, by 0.3 to 0.5 eV for each Cu atom in our tests against measurement. So it makes the real CuCl, CuBr and CuI unstable, and halides with less Cu too stable.", "r²SCAN+rVV10 puts Cu's and Ag's filled d levels too high, so such a compound's gap is typically 1 to 2 eV too narrow, and can close."], "values": {"r²SCAN_gap_without_the_coupling_eV": 2.99, "r²SCAN_gap_with_the_coupling_eV": 2.97, "valence_top_at": "Γ", "conduction_bottom_at": "Γ", "valence_spin_splitting_meV": 0, "valence_spin_splitting_coefficient_α_eV_Å": 0.08, "conduction_spin_splitting_meV": 0, "conduction_spin_splitting_coefficient_α_eV_Å": 0.13}, "structure": {"cell": {"a": 5.727, "b": 5.812, "c": 6.66, "alpha": 66.14, "beta": 65.25, "gamma": 90.65}, "sites": [["Cu", "1a", 0, 0, 0], ["Al", "1a", 0.7403, 0.237, 0.5049], ["I", "1a", 0.1366, 0.6127, 0.2474], ["Br", "1a", 0.3891, 0.3584, 0.7485], ["Br", "1a", 0.6254, 0.128, 0.2536], ["Br", "1a", 0.8574, 0.8877, 0.7436]], "relaxed_in": "r²SCAN+rVV10", "starting_structure": "a calculated one from the Open Quantum Materials Database"}, "ground_state": {"method": "r²SCAN+rVV10", "program": "dft", "energy_above_hull_meV_per_atom": 35, "magnetic_order": "none"}, "notes_on_the_results": {"notes": ["Without the coupling, neither edge is a threefold level that lies clear of the other bands, so no split-off energy is given.", "Spins at the valence edge: the band's two branches lie within 1 meV of each other. Near Γ they part by 2αk, with a linear coefficient α of 0.08 eV Å roughly along [2 −1 0], under 0.05 along [2 3 −3], and next to nothing at right angles to both. The spins mix Rashba's pattern with Dresselhaus's. Their component along any one axis makes up at most 79% of their squared length, with each direction of k weighted by its splitting squared. Rashba's pattern makes up 18% of the spins' squared length, with the same weights.", "Spins at the conduction edge: the band's two branches lie within 1 meV of each other. Near Γ they part by 2αk, with a linear coefficient α of 0.13 eV Å roughly across [3 1 −1] and next to nothing along it. The spins circle round the point at right angles to k, in Rashba's pattern. Their component along any one axis makes up at most 56% of their squared length, with each direction of k weighted by its splitting squared. Rashba's pattern makes up 99% of the spins' squared length, with the same weights."]}, "run_times": {"this_property": ["r²SCAN single point, 2 runs (6 atoms): 17 s (4×4×4 k-mesh) and 58 s (280 k-points) on 4 vCPUs (Intel Xeon).", "r²SCAN single point with band energies (6 atoms, 4×4×4 k-mesh, bands at 196 k-points): 14 s on 16 vCPUs (Intel Xeon).", "r²SCAN single point with band energies (6 atoms, 4×4×4 k-mesh, bands at 44 k-points): 25 s on 4 vCPUs (Intel Xeon).", "r²SCAN+SOC single point with band energies (6 atoms, 4×4×4 k-mesh, with a search for the band edges over many further k-points): 46 s on 16 vCPUs (Intel Xeon).", "Together these used 23 vCPU-minutes."]}}